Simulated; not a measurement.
{"formula": "RbSrTaSe4", "space_group": "P2_1/m", "property": "orbital make-up of the electronic states", "method": {"name": "r²SCAN+rVV10, with Löwdin's projections of the states", "program": "our DFT code", "known_error": "In our tests on 61 crystals, our DFT code and VASP agreed within 0.05 eV on a centre and 1 point on a share nine times in ten, but another choice of orbitals often changes a share by 10 to 60% of itself, and typically moves a centre by 0.1 eV, or by 0.3 for an early metal's d and 0.7 for a metal's p."}, "notes": ["Our DFT code projects the states on free atoms' orbitals, made orthogonal by Löwdin's method, and our own script averages over energy, so counts and shares are approximate.", "A shell's centre is the mean energy of the middle 80% of its filled states, over all its element's atoms, and its marks are the means around their 10% and 90% points. Its count includes its share of the bonds, so a formally empty shell has one too.", "Energies are from the valence-band top, and states are counted down to −17 eV. A shell may have gaps between its marks, so its centre is a mean and needn't be a level. Weight in a distant band can pull a mark far out, and the centre too.", "The shares of the highest filled and the lowest empty state are means over any states that are degenerate with them. Those within 0.3 eV can differ, since a flatter band nearby can outweigh that state.", "The rest of the states lies in shells that aren't named, such as most elements' outer s, or in no orbital, as between the atoms. Most metals' empty p shells aren't projected on, so their neighbours' counts and shares take in part of that weight.", "The empty d shell of Sr is projected on for the shares, and not for the counts.", "The d shell of Sr is wide enough to take in part of the neighbours' states, so its weight in the filled states can be too high.", "These states are calculated without spin–orbit coupling, which would split Rb 4p, Se 4p and Ta 5d.", "The remaining notes are on the crystal's structure and ground state.", "The gap in r²SCAN+rVV10 is typically 20 to 30% too narrow, by our tests."], "values": {"filled_shells": {"Rb 4p": {"electrons_per_atom": 6.0, "centre_eV": -10.21, "lower_mark_eV": -10.3, "upper_mark_eV": -10.2}, "Ta 5d": {"electrons_per_atom": 3.7, "centre_eV": null, "lower_mark_eV": null, "upper_mark_eV": -1.5}, "Se 4p": {"electrons_per_atom": 4.8, "centre_eV": -1.68, "lower_mark_eV": -3.0, "upper_mark_eV": -0.5}}, "shares_within_0.3_eV_of_the_valence_band_top_percent": {"Se 4p": 94, "Sr 4d": 3, "Ta 5d": 1, "the rest": 2}, "shares_within_0.3_eV_of_the_conduction_band_bottom_percent": {"Ta 5d": 62, "Se 4p": 20, "Sr 4d": 8, "the rest": 10}, "shares_of_the_highest_filled_state_percent": {"Se 4p": 96, "Sr 4d": 1, "Ta 5d": 1, "the rest": 2}, "shares_of_the_lowest_empty_state_percent": {"Ta 5d": 67, "Se 4p": 16, "Sr 4d": 7, "the rest": 10}}, "structure": {"cell": {"a": 7.134, "b": 7.167, "c": 9.328, "beta": 108.17}, "sites": [["Rb", "2e", 0.2258, 0.25, 0.4324], ["Sr", "2e", 0.27, 0.25, 0.951], ["Ta", "2e", 0.7087, 0.25, 0.8125], ["Se", "2e", 0.9026, 0.25, 0.0721], ["Se", "2e", 0.9099, 0.25, 0.6501], ["Se", "4f", 0.4878, 0.5104, 0.7659]], "relaxed_in": "r²SCAN+rVV10", "starting_structure": "a calculated one from the Alexandria database"}, "ground_state": {"method": "r²SCAN+rVV10", "program": "our DFT code", "energy_above_hull_meV_per_atom": 3, "magnetic_order": "none"}, "notes_on_the_results": {"notes": ["Part of Ta 5d lies far down, among the s bands, which pull its lower mark down to −7.5 eV, and can pull its centre too, which comes out at −2.32 eV, so neither is given as a value.", "The highest energy at which Rb 4p holds most of the states is −10.14 eV, and the next band begins 6.55 eV above that."]}, "run_times": {"this_property": ["Our DFT code, r²SCAN+rVV10 single point with density of states, 2 runs (14 atoms, 48 k-points, 448-point k-mesh for the density of states): 64 to 92 s each on 16 vCPUs (Intel Xeon).", "Of these, the runs added for the analysis of the shells (methods run: r²SCAN+rVV10) used 17 vCPU-minutes.", "Of these, the runs added for the analysis of the band edges (methods run: r²SCAN+rVV10) used 25 vCPU-minutes.", "A calculation may also rest on runs that weren't added for it."]}}